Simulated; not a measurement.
{"formula": "BiGa2Se4", "space_group": "P4/nnc", "property": "refractive index and optical absorption", "method": {"name": "r²SCAN with spin–orbit coupling, by independent particles, with the shift that would give HSE06's gap without the coupling, and without excitons, local fields or phonons", "program": "dft", "known_error": "In our tests it missed 15 measured gaps of compounds of Tl, Pb or Bi by 0.4 eV on average, mostly too low, and eight refractive indices were 4% too high."}, "notes": ["Each transition is smeared by 0.1 eV, which limits how well an onset is placed.", "The remaining notes are on the crystal's structure and ground state.", "Without spin–orbit coupling, the gap in r²SCAN+rVV10 of a compound of Pb, Bi or Po can be far wider than the real one, as it is in PbTe and Bi₂Te₃.", "With spin–orbit coupling a gap in r²SCAN+rVV10 is usually too narrow, so it needn't be nearer the real one than the gap without."], "caution": "The crystal's structure or ground state is in some doubt; see the notes after the results.", "structure": {"origin_choice": 2, "cell": {"a": 7.752, "c": 12.547}, "sites": [["Bi", "4e", 0.25, 0.25, 0.1241], ["Ga", "4c", 0.25, 0.75, 0.75], ["Ga", "4d", 0.25, 0.75, 0], ["Se", "16k", 0.0746, 0.5892, 0.1254]], "relaxed_in": "r²SCAN+rVV10", "starting_structure": "a calculated one from the Materials Project"}, "values": {"refractive_index_at_long_wavelengths": 2.92, "electronic_permittivity": 8.51, "refractive_index_at_589_nm": 3.54, "refractive_index_at_589_nm_by_polarisation": {"across c": 3.62, "along c": 3.36}, "birefringence_at_long_wavelengths": 0.11, "birefringence_at_589_nm": 0.256, "abbe_number": null, "onset_of_direct_absorption_at_1_per_μm_eV": 2.24, "onset_above_band_gap_eV": 0.15, "onset_of_direct_absorption_at_10_per_μm_eV": 2.32, "direct_absorption_at_589_nm_per_μm": 0, "efficiency_of_an_ideal_solar_cell_0.5_μm_thick_by_direct_absorption_percent": 16.3}, "ground_state": {"method": "r²SCAN+rVV10", "program": "dft", "energy_above_hull_meV_per_atom": 0, "magnetic_order": "none"}, "notes_on_the_results": {"notes": ["Every transition is moved up by 0.42 eV, which without the coupling would make the least direct gap 2.86 eV, as in HSE06. The coupling narrows r²SCAN's least direct gap by 0.62 eV, to 1.82 eV, which the shift makes 2.24 eV. It narrows r²SCAN's band gap by 0.71 eV, and the same change turns the 2.81 eV in HSE06 into 2.10 eV.", "Up to 9 eV, the mean ε₂, smoothed, has peaks of 6.2 at 2.5 eV, 13 at 4.4 eV and 7.5 at 7.4 eV.", "The mean index doesn't rise from 656 nm to 486, where it is 3.31 and 3.28, so it has no Abbe number.", "Sunlight (AM1.5G) offers 12.6 mA/cm² above the band gap of 2.10 eV, of which a film 500 nm thick on a mirror, with no reflection at its front, absorbs 9.9 by direct transitions. With only the radiative loss of a perfect absorber with that gap, a film's efficiency would be 16.3%.", "Without the coupling, by the same functional and shift, absorption would reach 1 per μm at 2.89 eV, which is 0.08 eV above its band gap of 2.81 eV; the index at 589 nm would be 3.17; the Abbe number would be 6.7; a film's efficiency would be 5.8%.", "The remaining notes are on the crystal's structure and ground state.", "The ground state's band edges weren't searched for again with spin–orbit coupling, so its gap with that may be too wide."]}, "run_times": {"this_property": ["r²SCAN single point (28 atoms, 18 k-points): 30 s on 4 vCPUs (AMD EPYC).", "r²SCAN single point (28 atoms, 75 k-points): 13 s on 16 vCPUs (AMD EPYC).", "r²SCAN single point with band energies, 2 runs (28 atoms, 18 k-points): 13 s (bands at 13 k-points) and 25 s (bands at 24 k-points) on 16 vCPUs (AMD EPYC).", "HSE06 single point with band energies (28 atoms, 18 k-points, bands at 7 k-points): 59 s on 32 vCPUs (Intel Xeon).", "r²SCAN+SOC single point with band energies (28 atoms, 18 k-points, with a search for the band edges over many further k-points): 49 s on 16 vCPUs (AMD EPYC).", "r²SCAN+SOC single point with independent-particle optics (28 atoms, 32 k-points, 864-point k-mesh for the optics, 270 empty bands): 3.3 h on 32 vCPUs (Intel Xeon).", "r²SCAN single point with independent-particle optics, 2 runs (28 atoms, 135 empty bands): 9.7 min (32 k-points, 864-point k-mesh for the optics) and 12 min (36 k-points) on 16 vCPUs (AMD EPYC).", "Together these used 112 vCPU-hours."]}}